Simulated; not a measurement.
{"material": "amorphous SiO₂/largely crystalline HfO₂ with an oxide layer of 50% Ba and 50% Ta", "family": "dipole layers between amorphous silica and largely crystalline hafnia", "design": {"dopant": "Ta", "codopant": "Ba", "share": 50}, "added_cations_1e14_per_cm2": {"Ba": 3.63, "Ta": 3.63}, "method": "Learned potentials made this structure. NEP89 quenched the two films, and PET-MAD relaxed them, and then, with every mass set to 25 u, melted the middle of the stack at 5000 K, held it at 3200 K for 4.5 ps, cooled it to 1400 K in 9 ps and then to 100 K, and relaxed it. r²SCAN at 500 eV (PAW, Γ point, dipole correction) then relaxed it for up to 12 steps, towards 0.12 eV/Å. Atoms tagged 0 stayed where the potentials put them, and those tagged 2 moved as one body. The undoped stacks' and crystalline oxides' values were calculated beforehand in the DFT code, with the same PAW files. A threshold shift is the vacuum step of a blank, which is the same stack with a layer of HfO₂, less this stack's.", "check_against_measurements": "This method missed its check: for six elements, differences between mean shifts were 0.32 V off, where 0.25 was allowed and predicting no change gives 0.44. That supports a large change's direction, and not its size. The other quantities are unchecked. No measured shift was compared for Ba.", "limits": "There is no silicon channel, gate metal or fixed charge, and the layer was put at the interface by hand. The potentials have no explicit long-range electrostatics. PET-MAD's energies favour large dipoles more than r²SCAN's do, so it probably exaggerates differences between layers. The slab's free faces can set its gap. The melt's height is fixed by an assumed volume for each oxide, which the added thickness mostly repeats.", "note": "This is one small glass. Its step scatters from glass to glass by 0.6 to 1.2 V, depending on the layer, so only the mean of many is a prediction. A state's shares are as the DFT code divides it among the atoms, and another division would give other shares.", "zero_of_the_shifts": "The blank only adds HfO₂ to HfO₂, which should shift nothing, yet its vacuum step lies 0.26 ± 0.05 V from that of the stack with no layer, for an unknown cause. So the zero of these shifts is unsure by about that much, and those from the blank were mostly more negative than the measured ones.", "threshold_shift_of_all_cells_V": {"mean": -0.731, "standard_error": 0.082, "cells": 128, "mean_from_the_stack_with_no_layer": -0.466}, "r2SCAN": {"vacuum_step_hafnia_less_silica_eV": -1.96, "slab_gap_eV": 3.288, "highest_filled_state_shares": {"O": 0.93, "Si": 0.05, "Hf": 0.0, "Ba": 0.02, "Ta": 0.0}, "lowest_empty_state_shares": {"O": 0.38, "Si": 0.0, "Hf": 0.1, "Ba": 0.01, "Ta": 0.51}, "threshold_shift_V": 0.037, "largest_force_left_eV_per_angstrom": 0.065, "dopants": {"Ba": {"effective_coordination_number": 4.37, "oxygen_bond_angstrom": 2.635, "share_of_its_oxygens_on_Si": 0.41, "share_of_its_oxygens_on_Hf": 0.47}, "Ta": {"effective_coordination_number": 4.83, "oxygen_bond_angstrom": 1.926, "share_of_its_oxygens_on_Si": 0.11, "share_of_its_oxygens_on_Hf": 0.72}}, "Si_O_Si_bridges": 44, "oxygens_on_one_Si": 8, "O_O_bonds": 0}, "structure_from_the_learned_potentials": {"cell_angstrom": [10.5, 10.5, 30.0], "elements": "O O O O O Si O Si O O O O Si O Si O Si O Si O O O O Si O Si Si Si O Si O O O Si O Si Si O Si Si O O Si O O Si O Si O O O O O O O Si Si O O O O Si O O O O O O Si O O Si O O O O Hf O Hf Hf Hf Hf O O O O O O O Hf O O O O O O Hf O Hf Hf O O O O O O Hf O O O O Hf O Hf O O O Hf O Hf O O O O Hf O O O O O Hf Hf Hf O O Hf Hf O O Hf O Hf Hf Hf Ba Ba O O O Ta Ta O Ta O O O Ba O Ta O O Ba O O O O", "tags": "1110100010101001100111111110100100011111110100100011001110100000010000101121112222212122212111212212111121221121212122222211221222121111121121121111111111111111111111", "positions_angstrom": [[5.084, 1.038, 10.617], [2.58, 7.458, 9.813], [5.026, 7.032, 10.795], [7.817, 4.798, 8.112], [0.632, 5.912, 13.469], [1.522, 1.25, 6.361], [5.402, 3.393, 7.855], [4.64, 0.647, 6.492], [6.225, 10.09, 13.502], [2.52, 8.545, 5.541], [3.864, 4.888, 9.834], [1.077, 5.396, 6.842], [4.864, 10.428, 9.482], [9.558, 6.74, 8.073], [8.636, 4.002, 6.956], [9.433, 1.07, 9.482], [9.808, 5.23, 14.218], [3.071, 0.876, 6.247], [10.462, 2.067, 8.715], [4.011, 8.697, 14.4], [9.437, 1.895, 16.511], [7.457, 6.944, 9.511], [3.713, 10.498, 12.553], [1.999, 5.094, 13.005], [6.952, 5.01, 11.678], [1.192, 2.499, 11.329], [4.614, 10.078, 13.816], [1.106, 8.886, 6.258], [8.783, 6.435, 14.622], [4.436, 5.568, 5.86], [0.708, 10.421, 5.798], [0.653, 2.973, 9.879], [4.964, 9.688, 5.859], [10.241, 6.297, 6.654], [1.336, 2.779, 5.756], [7.556, 9.583, 12.645], [3.579, 6.364, 10.525], [8.349, 2.808, 11.14], [4.024, 1.455, 11.789], [9.061, 1.382, 11.057], [0.229, 10.066, 16.166], [9.267, 5.171, 10.374], [2.011, 4.146, 6.388], [9.127, 4.345, 13.043], [1.316, 8.785, 7.885], [4.153, 4.334, 8.34], [2.576, 1.744, 11.112], [5.995, 3.208, 6.331], [0.04, 7.7, 5.876], [4.352, 5.691, 7.481], [1.42, 3.74, 12.324], [8.094, 0.235, 11.616], [7.597, 3.036, 6.225], [9.241, 5.176, 5.986], [3.256, 10.016, 9.601], [8.379, 4.387, 11.562], [6.412, 7.807, 10.386], [9.753, 3.099, 7.697], [7.14, 8.295, 11.759], [5.626, 4.54, 5.466], [3.855, 8.33, 7.78], [4.02, 8.399, 6.15], [4.667, 7.1, 5.414], [5.421, 1.825, 5.727], [1.115, 1.322, 7.906], [5.888, 9.178, 9.632], [2.792, 3.655, 7.741], [5.012, 0.698, 8.077], [2.661, 8.774, 8.802], [3.067, 4.83, 5.346], [9.264, 3.156, 20.861], [8.626, 5.834, 9.042], [2.178, 5.756, 20.923], [2.23, 3.256, 20.31], [2.275, 2.114, 24.653], [4.171, 0.593, 18.871], [3.879, 9.929, 20.505], [5.792, 5.557, 21.032], [7.525, 8.512, 24.226], [2.273, 5.926, 23.13], [0.524, 8.513, 24.228], [0.525, 3.262, 24.228], [7.525, 7.039, 22.838], [9.324, 0.463, 21.033], [0.524, 9.764, 22.643], [2.282, 0.561, 21.049], [0.525, 1.79, 22.838], [5.775, 7.367, 24.652], [0.525, 4.514, 22.645], [4.574, 8.077, 16.244], [9.272, 9.806, 24.599], [6.242, 7.432, 15.049], [1.008, 7.551, 15.568], [5.422, 2.021, 17.188], [9.273, 2.114, 24.652], [0.276, 2.684, 18.495], [4.025, 8.512, 24.229], [7.523, 1.789, 22.838], [0.376, 4.107, 20.415], [5.774, 5.926, 23.13], [10.174, 5.05, 18.604], [2.86, 9.629, 16.762], [7.579, 5.487, 19.005], [7.284, 7.898, 19.812], [2.274, 7.365, 24.654], [9.607, 8.567, 20.295], [5.773, 0.676, 23.127], [9.274, 7.365, 24.653], [4.435, 8.092, 19.68], [2.167, 8.656, 20.482], [4.022, 4.512, 22.647], [0.555, 9.974, 20.566], [7.524, 9.763, 22.642], [2.629, 7.038, 19.428], [4.022, 9.762, 22.644], [4.004, 5.43, 19.059], [2.272, 9.807, 24.602], [2.273, 0.677, 23.128], [0.524, 7.04, 22.839], [9.274, 0.677, 23.127], [5.774, 2.116, 24.652], [5.773, 4.558, 24.604], [5.655, 3.048, 20.378], [9.322, 5.742, 20.966], [7.524, 3.261, 24.228], [4.024, 1.79, 22.839], [7.493, 0.146, 18.792], [4.024, 7.038, 22.842], [7.522, 4.513, 22.645], [2.271, 4.556, 24.605], [7.576, 4.135, 20.524], [9.274, 5.926, 23.129], [7.792, 9.706, 20.503], [5.838, 0.22, 20.895], [7.684, 2.915, 18.721], [9.029, 3.715, 17.4], [3.906, 4.165, 20.612], [9.274, 4.555, 24.601], [0.771, 10.381, 18.582], [6.128, 1.564, 19.034], [5.775, 9.807, 24.601], [9.191, 6.88, 19.235], [5.839, 6.626, 19.298], [4.024, 3.261, 24.229], [0.651, 8.83, 13.401], [2.088, 4.768, 16.58], [2.827, 6.014, 11.93], [10.186, 4.441, 15.606], [2.323, 1.802, 16.722], [1.252, 8.592, 16.984], [4.074, 0.752, 16.808], [4.574, 2.571, 12.727], [0.585, 1.269, 17.302], [7.555, 4.682, 16.326], [2.979, 7.238, 17.344], [0.023, 1.436, 11.868], [7.905, 10.24, 16.011], [2.926, 4.873, 14.282], [7.529, 6.546, 16.084], [8.587, 7.55, 17.279], [4.386, 0.748, 14.953], [5.509, 4.602, 13.54], [5.799, 6.734, 17.305], [5.408, 9.727, 16.852], [8.728, 9.353, 13.708], [0.733, 7.478, 18.518]]}, "structure_after_r2SCAN": {"cell_angstrom": [10.5, 10.5, 30.0], "elements": "O O O O O Si O Si O O O O Si O Si O Si O Si O O O O Si O Si Si Si O Si O O O Si O Si Si O Si Si O O Si O O Si O Si O O O O O O O Si Si O O O O Si O O O O O O Si O O Si O O O O Hf O Hf Hf Hf Hf O O O O O O O Hf O O O O O O Hf O Hf Hf O O O O O O Hf O O O O Hf O Hf O O O Hf O Hf O O O O Hf O O O O O Hf Hf Hf O O Hf Hf O O Hf O Hf Hf Hf Ba Ba O O O Ta Ta O Ta O O O Ba O Ta O O Ba O O O O", "tags": "1110100010101001100111111110100100011111110100100011001110100000010000101121112222212122212111212212111121221121212122222211221222121111121121121111111111111111111111", "positions_angstrom": [[5.127, 1.05, 10.597], [2.585, 7.457, 9.817], [5.055, 7.052, 10.762], [7.817, 4.798, 8.112], [0.785, 5.902, 13.46], [1.522, 1.25, 6.361], [5.402, 3.393, 7.855], [4.64, 0.647, 6.492], [6.374, 10.146, 13.519], [2.52, 8.545, 5.541], [3.87, 4.897, 9.83], [1.077, 5.396, 6.842], [4.883, 10.428, 9.479], [9.558, 6.74, 8.073], [8.636, 4.002, 6.956], [9.442, 1.087, 9.502], [9.965, 5.247, 14.213], [3.071, 0.876, 6.247], [10.462, 2.067, 8.715], [4.212, 8.757, 14.422], [9.657, 1.981, 16.561], [7.475, 6.949, 9.517], [3.834, 10.532, 12.568], [2.142, 5.064, 12.996], [7.013, 5.046, 11.778], [1.248, 2.503, 11.308], [4.765, 10.143, 13.815], [1.106, 8.886, 6.258], [9.027, 6.511, 14.63], [4.436, 5.568, 5.86], [0.708, 10.421, 5.798], [0.684, 2.975, 9.867], [4.964, 9.688, 5.859], [10.241, 6.297, 6.654], [1.336, 2.779, 5.756], [7.657, 9.58, 12.641], [3.616, 6.377, 10.515], [8.383, 2.836, 11.188], [4.077, 1.479, 11.767], [9.105, 1.414, 11.079], [0.482, 10.152, 16.206], [9.279, 5.188, 10.38], [2.011, 4.146, 6.388], [9.23, 4.377, 13.062], [1.316, 8.785, 7.885], [4.153, 4.334, 8.34], [2.612, 1.711, 11.098], [5.995, 3.208, 6.331], [0.04, 7.7, 5.876], [4.352, 5.691, 7.481], [1.526, 3.744, 12.293], [8.167, 0.248, 11.628], [7.597, 3.036, 6.225], [9.241, 5.176, 5.986], [3.275, 10.0, 9.615], [8.43, 4.416, 11.598], [6.44, 7.829, 10.382], [9.753, 3.099, 7.697], [7.174, 8.319, 11.752], [5.626, 4.54, 5.466], [3.855, 8.33, 7.78], [4.02, 8.399, 6.15], [4.667, 7.1, 5.414], [5.421, 1.825, 5.727], [1.115, 1.322, 7.906], [5.921, 9.192, 9.616], [2.792, 3.655, 7.741], [5.012, 0.698, 8.077], [2.661, 8.774, 8.802], [3.067, 4.83, 5.346], [9.565, 3.389, 20.86], [8.626, 5.834, 9.042], [2.573, 5.988, 20.97], [2.513, 3.498, 20.31], [2.626, 2.336, 24.677], [4.487, 0.714, 18.864], [4.207, 10.116, 20.53], [6.129, 5.743, 21.074], [7.876, 8.734, 24.25], [2.624, 6.147, 23.155], [0.876, 8.735, 24.253], [0.876, 3.483, 24.252], [7.876, 7.26, 22.862], [9.66, 0.676, 21.062], [0.875, 9.985, 22.668], [2.633, 0.766, 21.075], [0.876, 2.012, 22.863], [6.127, 7.588, 24.676], [0.876, 4.735, 22.67], [4.838, 8.152, 16.237], [9.624, 10.028, 24.624], [6.39, 7.342, 15.017], [1.321, 7.616, 15.534], [5.724, 2.12, 17.157], [9.625, 2.336, 24.676], [0.595, 2.895, 18.401], [4.376, 8.733, 24.254], [7.875, 2.011, 22.862], [0.653, 4.361, 20.441], [6.125, 6.147, 23.154], [10.448, 5.226, 18.6], [3.15, 9.707, 16.809], [7.884, 5.662, 19.081], [7.616, 8.094, 19.877], [2.625, 7.587, 24.679], [9.933, 8.812, 20.235], [6.125, 0.898, 23.152], [9.626, 7.586, 24.678], [4.755, 8.285, 19.71], [2.485, 8.865, 20.47], [4.374, 4.733, 22.671], [0.892, 10.188, 20.581], [7.875, 9.984, 22.667], [2.961, 7.237, 19.429], [4.374, 9.983, 22.669], [4.35, 5.63, 19.094], [2.623, 10.028, 24.627], [2.625, 0.898, 23.153], [0.876, 7.261, 22.864], [9.626, 0.899, 23.151], [6.125, 2.338, 24.677], [6.125, 4.779, 24.629], [5.924, 3.23, 20.378], [9.752, 6.009, 20.986], [7.875, 3.483, 24.253], [4.376, 2.011, 22.864], [7.783, 0.321, 18.793], [4.375, 7.26, 22.866], [7.873, 4.734, 22.67], [2.622, 4.778, 24.63], [7.814, 4.291, 20.546], [9.626, 6.148, 23.154], [8.132, 9.923, 20.514], [6.173, 0.438, 20.916], [7.96, 3.077, 18.765], [9.32, 3.821, 17.431], [4.192, 4.383, 20.638], [9.625, 4.777, 24.626], [1.079, 10.615, 18.62], [6.408, 1.729, 19.027], [6.126, 10.029, 24.626], [9.498, 7.083, 19.232], [6.167, 6.833, 19.352], [4.376, 3.483, 24.254], [0.75, 8.643, 13.269], [2.27, 4.897, 16.608], [2.91, 6.044, 11.944], [10.381, 4.475, 15.595], [2.616, 1.897, 16.705], [1.533, 8.688, 16.935], [4.356, 0.851, 16.794], [4.606, 2.636, 12.664], [0.861, 1.402, 17.284], [7.793, 4.793, 16.391], [3.273, 7.311, 17.344], [0.065, 1.482, 11.877], [8.186, 10.358, 15.987], [3.06, 4.839, 14.277], [7.761, 6.63, 16.092], [8.858, 7.657, 17.264], [4.557, 0.837, 14.93], [5.652, 4.534, 13.674], [6.134, 6.951, 17.372], [5.682, 9.829, 16.781], [8.85, 9.312, 13.674], [1.04, 7.639, 18.514]]}, "run_times": ["melt and quench of 2 cells with the learned potential PET-MAD, 64 runs (166 atoms): 1,967 to 9,373 s each on 4 vCPUs (AMD EPYC, Intel Xeon).", "r²SCAN relaxation, 128 runs (166 atoms): 128 to 1,095 s each on 16 vCPUs (AMD EPYC, Intel Xeon).", "HSE06 single point, 4 runs (166 atoms): 546 to 1,048 s each on 16 vCPUs (AMD EPYC, Intel Xeon)."]}